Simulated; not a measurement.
{"reaction": "[Au(H₂O)₄]³⁺ + 2 e⁻ ⇌ [Au(H₂O)₂]⁺ + 2 H₂O", "what": "Reduction of Au(III) with only water's ligands, at a net charge of +3, to Au(I), with no proton", "about": "An equilibrium in water at 25 °C and infinite dilution, of the sort that decides what wet etches, cleans and polishes dissolve and keep in solution. A complex here has one central atom, and is given in its lowest form found, with whatever number of bound waters that has. Ions and ligands are crossed to fill series, so many of these species would really precipitate, polymerise or react further, or form too slowly to be seen, and none of that is considered.", "series": ["Reduction of M(III) with only water's ligands, at a net charge of +3, to M(I), with no proton", "Reduction of Au(III) with only water's ligands, at a net charge of q, to Au(I), with no proton"], "method": {"solvent": "There are two models of the water, both inside a continuum. The fuller one gives each solute 12 explicit outer waters, beyond any that are bound to its centre. The other has no outer waters. The continuum has no hydrogen bonds, and hydrates small or highly charged ions too weakly, so without outer waters a reaction that neutralises charge is often too favourable by many powers of ten.", "structures": "The learned potential OrbMol-v2, with a cheap continuum and corrections from DFT, searched the number of bound waters, the donors, the protons' places, the shape and the conformation. The lowest forms were then relaxed in B3LYP-D4 by PySCF, in C-PCM water with SMD's radii, with def2-SVP on H to F, def2-TZVP on heavier atoms (less the main groups' f functions), and diffuse functions on N, chalcogens and halogens. They were ranked by their free energy in ωB97M-V, the main method, less 8 kJ/mol for each bound water, which is our estimate of its gain from outer waters. The lowest was given outer waters, as were any close second and any likely form with one or two more bound waters, which may last only among outer ones. The lowest of those was then taken, by that method and the potential's vibrations, or by DFT's own where those were in doubt. It's used in every method. The model with no outer waters uses the form from which that cluster was begun, which needn't be its own lowest. Except under its clusters, a species is described below as it is with no outer waters.", "outer_waters": "The learned potential searched about 250 arrangements of the outer waters on that form, and B3LYP-D4 relaxed the whole of the likeliest cluster in which the solute keeps its protons and ligands. Its vibrations are from one-sided differences of DFT's forces, less the potential's estimate of their anharmonic error. A solute X has the chemical potential of X(H₂O)₁₂, less that of (H₂O)₁₂ at a twelfth of the liquid's concentration. One minimum so stands for the liquid's many arrangements. Bound waters may come off as it relaxes, which leaves more than 12 outer ones, and those further ones are subtracted at water's own chemical potential. The solute's conformation isn't searched again among the waters, so it may keep an inner hydrogen bond that they would really open. A free ligand, or an ion with only water's ligands, usually has the mean of two or three independent searches. Any CCSD(T) value with outer waters is ωB97M-V's, plus what CCSD(T) changes in the reaction without them, in which each proton is for this counted as H₃O⁺ less H₂O. There is none if a species has another form among the waters.", "free_energies": "All methods share the terms for nuclear motion: a rigid rotor with B3LYP-D4's unscaled harmonic vibrations, from differences of its forces, with Grimme's free-rotor entropy for modes under about 100 cm⁻¹. Small imaginary wavenumbers, which waters' nearly free turns often give, count as real. The terms include the spin's multiplicity and the symmetry number, which for a complex and its clusters is that of its donors on the nearest ideal polyhedron, halved if it's chiral and its ligand isn't. A linear complex has the whole molecule's, if that is larger. Other forms, conformers and orbital degeneracy aren't counted. Solutes are at 1 mol/L, and water is the pure liquid.", "energies": "Final energies are single points by PySCF, in the def2-TZVPD basis with density fitting, in SMD's continuum of water at 25 °C, with SMD18's radii for Br and I and at least 2 Å for each metal. Elements past Kr have def2's scalar-relativistic core potentials, and there is no other relativity, no spin–orbit coupling and no counterpoise correction. The second continuum is C-PCM, with 1.2 times the van der Waals radii (1.32 Å for H, and at least 2.4 Å for metals) and no surface tensions. The values in a vacuum are on the same structures. There most ions with two or more negative charges don't bind their last electrons, which only the basis holds in. CCSD(T) is a composite estimate of its basis limit in a vacuum, with ωB97M-V's solvation energy added: Hartree–Fock in quadruple zeta, MP2's correlation extrapolated from triple and quadruple zeta (both by PySCF), and Psi4's DLPNO-CCSD(T) less its local MP2 in triple zeta, with its normal cut-offs, but for a tight one on pairs and looser ones on triples. The bases are jun-cc-pV(n+d)Z for H, B to F and Al to Cl, cc-pwCVnZ for the d block, and aug-cc-pwCVnZ less its highest diffuse shell for the heavier p block, with core potentials from Cu on. The d block's outer cores and the heavier p block's d shells are correlated, and other cores are frozen. On 14 small reactions of ours, the local approximation was 0.014 eV (0.6% of their mean size) from canonical CCSD(T) on average, and at most 0.04 eV (3%), and bound every complex a little too weakly.", "water": "With outer waters, a water molecule's chemical potential is the step from (H₂O)₁₂ to (H₂O)₁₃, by the means of about 16 searches of each. Without them, it's that of one molecule in the continuum, at 55.34 mol/L.", "protons": "With outer waters, the proton's chemical potential is calculated, as the step from (H₂O)₁₂ to H⁺(H₂O)₁₂. Without them it isn't calculated: its hydration free energy is −1112.5 kJ/mol, which Tissandier and colleagues derived from measurements (as given by Kelly, Cramer and Truhlar, J. Phys. Chem. B 111, 408).", "electrons": "The electron is at the standard hydrogen electrode, with H₂ gas at 1 bar calculated in the same method.", "properties": "Charges, spins and Wiberg's bond orders are of ωB97M-V's orbitals in SMD, in intrinsic atomic orbitals that are built on the free atoms' Hartree–Fock orbitals. The frontier levels are that calculation's too, where the lowest empty one is often a diffuse state, and the dipole is about the centre of mass.", "tests": "Of 464 species that were searched again with twice the starts, 13 came out over 14 kJ/mol lower with outer waters, which is 2.5 powers of ten in a constant, and 13 as much higher. The largest fall was 25 kJ/mol. Of 925 searches of outer waters on ions that had several, 1 ended over 25 kJ/mol above their middle one, or the lower of two. Such a stray is left out, but wouldn't be noticed in a complex with a ligand, which nearly always has only one. In 189 reactions with no outer waters, ωB97M-V/def2-QZVPPD was 2.9 kJ/mol from the main method on average (4.2% of their free energies' mean size). In 189 reactions with no outer waters, ωB97M-V by Psi4 was 0.9 kJ/mol from the main method on average (1.3% of their free energies' mean size).", "runs": "The runs below include those on rival forms, whose warnings needn't apply to the forms that are used."}, "results": [{"model": "with 12 outer waters", "equation": "[Au(H₂O)₄]³⁺ + 2 e⁻ ⇌ [Au(H₂O)₂]⁺ + 2 H₂O", "known_error": "Against 76 potentials that were measured, or follow from measured constants, ωB97M-V's values with 12 outer waters were 0.20 V off on average (34% of their mean size), with a mean error of +0.12. The other methods' average misses were: PBE0-D3(BJ) 0.19, r²SCAN-D4 0.31, CCSD(T) 0.08 (on 12). Between like-charged cases that differ only in the ion or the ligand, the 104 changes were off by 35% of their measured mean size, and 96% of the 83 of 0.2 V or more had the right sign. Within one oxidation state, the 46 changes were off by 14% of their measured mean size, and 100% of the 35 of 0.2 V or more had the right sign. The check of ωB97M-V, whose marks were 0.3 V, 50% and 85%, was passed. For the 47 with only water's ligands, the mean error was +0.14, with a standard deviation of 0.27. Too few have this case's charges or this ion to give an error for those.", "scatter": "Independent searches of one solute's outer waters scatter by about 6 kJ/mol, which here is a standard deviation of about 0.02 in the value.", "standard potential against the hydrogen electrode, in V": {"ωB97M-V": 1.46, "PBE0-D3(BJ)": 1.47, "r²SCAN-D4": 1.2, "CCSD(T)": 1.51}, "agreement": "The 4 methods agree in sign, and span 0.31, or 21% of ωB97M-V's value. They share the structures and the model of the water, whose errors aren't in that spread."}, {"model": "with no outer waters", "equation": "[Au(H₂O)₄]³⁺ + 2 e⁻ ⇌ [Au(H₂O)₂]⁺ + 2 H₂O", "known_error": "Against 76 potentials that were measured, or follow from measured constants, ωB97M-V's values with no outer waters were 0.47 V off on average (83% of their mean size), with a mean error of +0.43. The other methods' average misses were: PBE0-D3(BJ) 0.36, r²SCAN-D4 0.27, LC-ωPBE-D3(BJ) 0.44, CCSD(T) 0.29 (on 12). Between like-charged cases that differ only in the ion or the ligand, the 104 changes were off by 29% of their measured mean size, and 99% of the 83 of 0.2 V or more had the right sign. Within one oxidation state, the 46 changes were off by 18% of their measured mean size, and 100% of the 35 of 0.2 V or more had the right sign. The check of ωB97M-V, whose marks were 0.3 V, 50% and 85%, was missed. For the 47 with only water's ligands, the mean error was +0.43, with a standard deviation of 0.37. Too few have this case's charges or this ion to give an error for those.", "standard potential against the hydrogen electrode, in V": {"ωB97M-V": 2.44, "PBE0-D3(BJ)": 2.25, "r²SCAN-D4": 2.05, "LC-ωPBE-D3(BJ)": 2.21, "CCSD(T)": 2.38}, "agreement": "The 5 methods agree in sign, and span 0.39, or 16% of ωB97M-V's value. They share the structures and the model of the water, whose errors aren't in that spread.", "in_another_continuum": {"ωB97M-V in C-PCM": 3.08}}], "free_energy's_parts_kJ_per_mol, with H₂ as the reductant": {"ωB97M-V energy in a vacuum": 59.8, "ωB97M-V SMD solvation": 1809.6, "the protons' cited hydration": -2225.1, "B3LYP-D4 nuclear motion, with spin and symmetry": -114.8, "total with no outer waters": -470.5, "ωB97M-V change to the model with outer waters": 188.2, "total with 12 outer waters": -282.3}, "species": [{"species": "[Au(H₂O)₄]³⁺", "spin": "singlet", "spins_tried": ["singlet"], "coordination_number": 4, "shape": "square planar", "bonds_to_the_centre": [{"donor": "H₂O", "B3LYP-D4_lengths_Å": [2.005, 2.006, 2.009, 2.01], "ωB97M-V_bond_orders": [0.42, 0.42, 0.41, 0.41]}], "ωB97M-V_charges_e": {"Au": 1.64, "H₂O, on average": 0.34}, "most_positive_proton": {"on": "O", "ωB97M-V_charge_e": 0.486, "B3LYP-D4_bond_length_Å": 0.983}, "ωB97M-V_levels_eV": {"highest filled": -14.018, "lowest empty": -3.319}, "ωB97M-V_dipole_D": 3.9, "ωB97M-V_SMD_solvation_energy_kJ_per_mol": -2178.4, "CCSD_T1_diagnostic": 0.0157, "B3LYP-D4_zero_point_energy_kJ_per_mol": 276.8, "B3LYP-D4_symmetric_stretch_of_the_bonds_to_the_centre_cm⁻¹": 516, "symmetry_number": 8, "searched": {"relaxations by the learned potential": 264, "constitutions ranked by DFT": 4, "forms that DFT began to relax": 7}, "B3LYP-D4_harmonic_wavenumbers_cm⁻¹": "112 139 164 178 197 201 216 237 255 498 516 540 542 757 778 783 806 963 971 984 1012 1584 1593 1603 1609 3585 3589 3597 3611 3656 3660 3668 3669", "B3LYP-D4_atoms_Å": "Au 0.000 0.000 0.000; O 0.892 1.574 -0.874; O -1.645 0.492 -1.045; O -0.988 -1.524 0.848; O 1.697 -0.441 0.974; H 0.940 1.474 -1.850; H 1.809 1.723 -0.554; H -1.974 1.389 -0.817; H -2.391 -0.132 -0.903; H -1.353 -1.280 1.727; H -0.413 -2.311 0.983; H 1.523 -0.818 1.864; H 2.242 -1.099 0.487", "its_clusters_with_outer_waters": [{"hydrogen_bonds_given_to_the_outer_waters": 8, "hydrogen_bonds_taken_from_them": 1, "ωB97M-V_charge_on_them_e": 1.13, "B3LYP-D4_bonds_to_the_centre_Å": {"H₂O": [1.992, 2.002, 2.002, 2.007]}, "ωB97M-V_chemical_potential_less_that_with_no_outer_waters_kJ_per_mol": -177.4}, {"hydrogen_bonds_given_to_the_outer_waters": 8, "hydrogen_bonds_taken_from_them": 0, "ωB97M-V_charge_on_them_e": 1.13, "B3LYP-D4_bonds_to_the_centre_Å": {"H₂O": [1.994, 1.999, 1.999, 2.001]}, "ωB97M-V_chemical_potential_less_that_with_no_outer_waters_kJ_per_mol": -181.1}, {"hydrogen_bonds_given_to_the_outer_waters": 8, "hydrogen_bonds_taken_from_them": 1, "ωB97M-V_charge_on_them_e": 1.11, "B3LYP-D4_bonds_to_the_centre_Å": {"H₂O": [1.993, 2.0, 2.009, 2.01]}, "ωB97M-V_chemical_potential_less_that_with_no_outer_waters_kJ_per_mol": -176.1}], "the_first_cluster's_B3LYP-D4_atoms_Å": "Au 0.000 0.000 0.000; O 1.562 1.132 -0.535; O -1.052 0.815 -1.496; O -1.599 -1.063 0.584; O 1.162 -0.774 1.420; H 2.383 0.517 -0.680; H 1.726 1.727 0.304; H -0.921 1.849 -1.523; H -2.051 0.619 -1.403; H -1.729 -0.939 1.598; H -1.447 -2.084 0.411; H 0.963 -0.311 2.309; H 1.110 -1.812 1.495; O 1.709 2.537 1.580; H 1.309 1.977 2.277; H 1.044 3.245 1.406; O 1.251 -4.100 4.043; H 1.348 -5.044 4.249; H 1.879 -3.647 4.629; O -0.695 3.318 -1.610; H -1.452 3.778 -2.006; H -0.560 3.736 -0.723; O 0.507 0.611 3.465; H -0.415 0.259 3.521; H 0.919 0.433 4.325; O 1.221 -3.286 1.453; H 2.064 -3.392 0.951; H 1.343 -3.651 2.364; O -1.142 -3.507 0.169; H -0.279 -3.607 0.644; H -1.767 -4.097 0.619; O -1.840 -0.749 3.119; H -1.683 -1.646 3.536; H -2.718 -0.461 3.415; O 3.551 -0.397 -1.005; H 3.493 -1.321 -0.661; H 4.387 -0.045 -0.662; O -3.523 0.147 -1.194; H -4.114 0.859 -0.900; H -3.360 -0.398 -0.402; O -1.384 -3.150 4.188; H -1.923 -3.833 3.760; H -0.461 -3.487 4.144; O 3.445 -3.057 -0.128; H 4.287 -3.262 0.312; H 3.435 -3.629 -0.913; O -0.198 4.400 0.866; H -0.972 4.424 1.453; H 0.116 5.318 0.830"}, {"species": "[Au(H₂O)₂]⁺", "spin": "singlet", "coordination_number": 2, "shape": "linear", "bonds_to_the_centre": [{"donor": "H₂O", "B3LYP-D4_lengths_Å": [2.071, 2.071], "ωB97M-V_bond_orders": [0.32, 0.32]}], "ωB97M-V_charges_e": {"Au": 0.61, "H₂O, on average": 0.2}, "most_positive_proton": {"on": "O", "ωB97M-V_charge_e": 0.456, "B3LYP-D4_bond_length_Å": 0.975}, "ωB97M-V_levels_eV": {"highest filled": -10.307, "lowest empty": 0.31}, "ωB97M-V_dipole_D": 3.7, "ωB97M-V_SMD_solvation_energy_kJ_per_mol": -307.2, "CCSD_T1_diagnostic": 0.0131, "B3LYP-D4_zero_point_energy_kJ_per_mol": 132.3, "B3LYP-D4_symmetric_stretch_of_the_bonds_to_the_centre_cm⁻¹": 413, "symmetry_number": 2, "searched": {"relaxations by the learned potential": 264, "constitutions ranked by DFT": 5, "forms that DFT began to relax": 6}, "B3LYP-D4_harmonic_wavenumbers_cm⁻¹": "47i 143 153 413 464 604 616 756 794 1589 1591 3704 3707 3770 3772", "B3LYP-D4_atoms_Å": "Au 0.000 0.000 0.000; O 1.973 0.545 0.313; O -2.002 -0.445 -0.291; H -2.346 -1.064 0.378; H 2.334 0.173 1.139; H 2.565 0.236 -0.397; H -2.170 -0.866 -1.154", "its_clusters_with_outer_waters": [{"hydrogen_bonds_given_to_the_outer_waters": 4, "hydrogen_bonds_taken_from_them": 1, "ωB97M-V_charge_on_them_e": 0.39, "B3LYP-D4_bonds_to_the_centre_Å": {"H₂O": [2.047, 2.049]}, "ωB97M-V_chemical_potential_less_that_with_no_outer_waters_kJ_per_mol": -19.6}, {"hydrogen_bonds_given_to_the_outer_waters": 4, "hydrogen_bonds_taken_from_them": 0, "ωB97M-V_charge_on_them_e": 0.42, "B3LYP-D4_bonds_to_the_centre_Å": {"H₂O": [2.046, 2.055]}, "ωB97M-V_chemical_potential_less_that_with_no_outer_waters_kJ_per_mol": -24.2}, {"hydrogen_bonds_given_to_the_outer_waters": 4, "hydrogen_bonds_taken_from_them": 0, "ωB97M-V_charge_on_them_e": 0.4, "B3LYP-D4_bonds_to_the_centre_Å": {"H₂O": [2.044, 2.048]}, "ωB97M-V_chemical_potential_less_that_with_no_outer_waters_kJ_per_mol": -22.8}], "the_first_cluster's_B3LYP-D4_atoms_Å": "Au 0.000 0.000 0.000; O 1.878 0.583 0.567; O -1.889 -0.530 -0.589; H -2.435 -0.864 0.193; H 2.287 -0.054 1.234; H 2.527 0.584 -0.222; H -1.828 -1.316 -1.213; O 3.607 0.434 -1.337; H 4.127 1.271 -1.470; H 4.209 -0.214 -0.890; O -3.047 -3.977 -0.010; H -2.509 -3.635 -0.762; H -2.496 -4.655 0.409; O 3.853 1.164 3.840; H 3.365 1.844 3.316; H 3.458 1.190 4.724; O -3.339 -1.611 1.314; H -3.258 -2.534 0.959; H -2.900 -1.628 2.178; O 1.870 -0.596 -3.182; H 1.102 -0.005 -3.150; H 2.523 -0.193 -2.559; O 4.999 2.731 -1.630; H 4.813 3.285 -0.829; H 4.708 3.266 -2.384; O 5.016 -1.321 0.207; H 5.023 -2.247 -0.081; H 4.411 -1.295 0.983; O 2.541 2.835 2.056; H 2.175 2.121 1.485; H 1.780 3.364 2.339; O -1.636 -2.714 -2.045; H -1.977 -2.748 -2.952; H -0.649 -2.849 -2.109; O 3.178 -0.927 2.274; H 2.724 -1.636 2.754; H 3.444 -0.249 2.953; O 1.039 -2.961 -2.102; H 1.369 -2.102 -2.473; H 1.332 -2.961 -1.177; O 4.474 4.186 0.622; H 3.785 3.724 1.159; H 5.253 4.232 1.197"}], "run_times": ["a search by a learned potential (OrbMol-v2, with a cheap continuum), with single points by B3LYP-D4 in C-PCM water in PySCF, 3 runs (3 to 13 atoms): 18 to 87 s each on 8 vCPUs (AMD EPYC, Intel Xeon).", "relaxation of the likeliest forms by B3LYP-D4 in C-PCM water, in PySCF, 4 runs (3 to 13 atoms): 17 to 356 s each on 4 vCPUs (AMD EPYC).", "a search by a learned potential (OrbMol-v2, with a cheap continuum), with single points and forces by B3LYP-D4 in C-PCM water in PySCF, 2 runs (10 to 16 atoms): 75 to 76 s each on 8 vCPUs (AMD EPYC, Intel Xeon).", "relaxation of the likeliest forms by B3LYP-D4 in C-PCM water, in PySCF (16 atoms): 182 s on 8 vCPUs (AMD EPYC).", "vibrations by B3LYP-D4 in C-PCM water, in PySCF, 4 runs (2 to 13 atoms): 5 to 308 s each on 4 vCPUs (AMD EPYC).", "def2-TZVPD single points in PySCF, in four functionals in SMD water, and in ωB97M-V also in C-PCM and a vacuum, 7 runs (2 to 13 atoms): 5 to 223 s each on 4 vCPUs (AMD EPYC, Intel Xeon).", "a search of outer waters by a learned potential (OrbMol-v2, with a cheap continuum), 6 runs (43 to 49 atoms): 537 to 947 s each on 32 vCPUs (AMD EPYC, Intel Xeon).", "relaxation with outer waters by B3LYP-D4 in C-PCM water, in PySCF, 6 runs (43 to 49 atoms): 338 to 935 s each on 16 vCPUs (AMD EPYC).", "vibrations with outer waters by B3LYP-D4 in C-PCM water, in PySCF, 9 runs (43 to 49 atoms): 932 to 1,489 s each on 32 vCPUs (AMD EPYC, Intel Xeon).", "def2-TZVPD single points in PySCF, in three functionals in SMD water, 3 runs (49 atoms): 1,014 to 1,181 s each on 16 vCPUs (AMD EPYC).", "a search for forms with more bound waters by a learned potential (OrbMol-v2, with a cheap continuum), with single points by B3LYP-D4 in C-PCM water in PySCF (10 atoms): 23 s on 8 vCPUs (Intel Xeon).", "def2-TZVPD single points in PySCF, in three functionals in SMD water, 3 runs (43 atoms): 1,108 to 1,358 s each on 8 vCPUs (AMD EPYC, Intel Xeon).", "relaxation by B3LYP-D4 in C-PCM water, in PySCF (2 atoms): 17 s on 4 vCPUs (AMD EPYC)."]}